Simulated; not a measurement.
{"formula": "Ba3CaRhO6", "space_group": "R-3c", "property": "vacancy", "of": {"defect": "Ba vacancy", "charge": 0}, "method": {"name": "r²SCAN supercell, relaxed in a fixed cell", "program": "dft", "known_error": "In 25 pure metals the vacancy's energy was 0.3 eV from the measured one on average and up to 1.1 eV off, and five vacancies other than O's in compounds with a gap were 0.2 to 1.1 eV too low; no alloy or metallic compound was checked, and of magnetic compounds only two oxides, whose O vacancies were 0.3 and 0.9 eV too high."}, "notes": ["It is in a ferromagnetic supercell of 66 atoms that repeats every 10.2 Å.", "In the compound the chemical potential of Ba is at most its element's, and wherever it is lower, the vacancy costs less by as much.", "Only the neutral defect was calculated, though in a crystal with a gap a charged one may cost less.", "The remaining notes are on the crystal's structure and ground state.", "r²SCAN can choose the wrong magnetic order, or give one to a crystal that really has none."], "caution": "The crystal's structure or ground state is in some doubt; see the notes after the results.", "values": {"formation_energy_with_its_atom_put_in_its_element_eV": 6.69, "the_same_with_no_atom_moved_eV": 7.78, "element_as": "bcc Ba (space group Im-3m)", "change_of_net_moment_muB": 2.0}, "structure": {"cell": {"a": 10.241, "c": 11.7}, "sites": [["Ba", "18e", 0.3634, 0, 0.25], ["Ca", "6a", 0, 0, 0.25], ["Rh", "6b", 0, 0, 0], ["O", "36f", 0.0186, 0.168, 0.3943]], "relaxed_in": "r²SCAN", "starting_structure": "a guess, made by putting other elements into another crystal's structure, and relaxing or resizing it with learned potentials"}, "ground_state": {"method": "r²SCAN", "program": "dft", "energy_above_hull_meV_per_atom": 0, "magnetic_order": "ferromagnetic", "kind_of_order_is_decided_in_this_method": false}, "notes_on_the_results": {"notes": ["A magnetic order or a slight distortion makes its Ba atoms unlike, and this is the cheapest that was calculated.", "Relaxing moves the nearest atoms: 8 O by 0.10 to 0.21 Å outwards.", "The crystal's gap in r²SCAN is 0.15 eV, and the vacancy leaves 1.0 empty states in it, about 0.1 eV above the valence band.", "A learned potential (PET-OMat) gave DFT its first guesses, and found no other low minimum by pushing the atoms around this vacancy. Eight further starting structures for DFT had a new bond between two of the vacancy's anions. Those gave no clearly lower form. Also relaxed: another Ba from its first guess, 0.01 eV higher (its largest move is O's 0.18 Å); another Ba from a starting structure with bonded anions, 2.29 eV higher (its largest move is O's 0.94 Å and its shortest new contact is O–O at 1.46 Å); Ba from a starting structure with bonded anions, 2.30 eV higher (its largest move is O's 0.96 Å and its shortest new contact is O–O at 1.46 Å); Ba from a starting structure with bonded anions, 2.72 eV higher; Ba from a starting structure with bonded anions, 2.77 eV higher; another Ba from a starting structure with bonded anions, 2.80 eV higher; another Ba from a starting structure with bonded anions, 2.83 eV higher.", "The remaining notes are on the crystal's structure and ground state.", "The magnetic order is undecided, since the lowest states are too close to rank with confidence.", "A distortion to a lower symmetry strains the crystal by up to 0.7% and shifts atoms by up to 0.04 Å, which is averaged out in the structure that is given.", "Without a U, the gap in r²SCAN of a compound with moments on an open d shell can be several times too narrow.", "The ground state leaves out spin–orbit coupling, which is strong on Rh, and can change or remove the moments, and with them the order and any gap."]}, "run_times": {"this_property": ["The learned potential PET-OMat, relaxations of a supercell with a vacancy (65 atoms, 2 defect positions): 64 s on 16 vCPUs (AMD EPYC).", "r²SCAN relaxation in a fixed cell, 11 runs (16 k-points, spin-polarised): from 1.7 min (65 atoms, 6 steps) to 6.9 min (65 atoms, 18 steps) on 16 vCPUs (AMD EPYC), summing to 49 min.", "r²SCAN single point, 24 runs (spin-polarised): from 13 s (22 atoms, 48 k-points) to 4.9 min (65 atoms, 48 k-points) on 16 vCPUs, summing to 38 min.", "Together these used 23 vCPU-hours.", "Its runs, timed or not, include those on the perfect crystal, but not any shared ones behind its element's energy."]}}